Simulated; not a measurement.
{"formula": "Er3AlC", "space_group": "Pm-3m", "property": "plasma frequency and Fermi velocity", "method": {"name": "r²SCAN", "program": "Our DFT code and BoltzTraP2 26.3.1", "known_error": "In our tests on 28 metals, its plasma frequencies missed the measured ones by 13% in the median and were mostly too high, most of all in the magnets Fe and FeSn, at 1.7 and 2.6 times the measured."}, "notes": ["BoltzTraP2 interpolated the bands from 440 irreducible k-points. The sums over the Fermi surface are at 300 K, without spin–orbit coupling. The plasma frequency is Drude's, unscreened. All electrons are taken to have one mean free path λ, which isn't calculated. Correlations that make electrons heavier are left out.", "The remaining notes are on the crystal's structure and ground state.", "Er is calculated as trivalent, with its 4f electrons held in the core, so their moment and levels are left out. Its PAW file is pslibrary's, regenerated with an added f projector that was set by agreement with VASP."], "caution": "Some of these results are doubtful; see the notes after them.", "structure": {"cell": {"a": 4.808}, "sites": [["Er", "3c", 0, 0.5, 0.5], ["Al", "1a", 0, 0, 0], ["C", "1b", 0.5, 0.5, 0.5]], "relaxed_in": "r²SCAN", "starting_structure": "a calculated one from the Materials Project"}, "values": {"plasma_frequency_eV": 0.88, "rms_fermi_velocity_1e5_m_per_s": 2.71, "resistivity_times_mean_free_path_1e-16_ohm_m2": 185}, "ground_state": {"method": "r²SCAN", "program": "our DFT code", "energy_above_hull_meV_per_atom": 0, "magnetic_order_without_4f_moments": "none"}, "notes_on_the_results": {"notes": ["In this method it has few carriers, whose number rests on a slight overlap of the bands, so these figures are only rough.", "The remaining notes are on the crystal's structure and ground state.", "Learned potentials relaxed some other structures of this formula and put them higher, and DFT didn't calculate them, so one may still be lower."]}, "run_times": {"this_property": ["Our DFT code, r²SCAN single point with band energies, 6 runs (5 atoms, 500 k-points): from 8 s (bands at 40 k-points) to 12 s (bands at 182 k-points) on 4 vCPUs (AMD EPYC), summing to 61 s.", "Our DFT code, r²SCAN single point with band energies (5 atoms, 500 k-points, bands at 440 k-points): 6 s on 16 vCPUs (AMD EPYC).", "BoltzTraP2, band interpolation and Boltzmann transport, 4 runs (5 atoms, 6 bands): from 2 s (85 irreducible k-points) to 6 s (440 irreducible k-points) on 4 vCPUs (Intel Xeon), summing to 14 s.", "Together these used 6.6 vCPU-minutes."]}}